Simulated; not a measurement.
{"formula": "BaY2CoO5", "space_group": "Pnma", "property": "band gap and magnetic moments under pressure", "method": {"name": "r²SCAN+U (U = 2.3 eV on Co), from cells of slightly less and more volume with the shape and atoms relaxed, at 0 K", "program": "dft", "known_error": "In our tests of r²SCAN on nine mostly stiff crystals without moments, the gap's dE/d ln V was on average 1.0 eV from the measured one and its dE/dP 7 meV per GPa, though a soft crystal's error per GPa can be many times that, and those tests say nothing of a magnet's slopes."}, "notes": ["The remaining notes are on the crystal's structure and ground state.", "In our tests on oxides, the gap in r²SCAN with a U missed measured ones by 0.5 eV on average, and was about as often too wide as too narrow.", "r²SCAN+U can choose the wrong magnetic order, or give one to a crystal that really has none."], "caution": "Some of these results are doubtful; see the notes after them.", "values": {"gap_slope_with_pressure_meV_per_GPa": -21.2, "gap_slope_with_log_volume_eV": 2.9, "least_direct_gap_slope_with_log_volume_eV": 3.0, "log_moment_slope_with_log_volume": 0.02, "hydrostatic_bulk_modulus_GPa": 136}, "structure": {"cell": {"a": 12.286, "b": 5.719, "c": 7.079}, "sites": [["Ba", "4c", 0.0991, 0.25, 0.0786], ["Y", "4c", 0.2083, 0.25, 0.6205], ["Y", "4c", 0.4256, 0.25, 0.9005], ["Co", "4c", 0.3473, 0.25, 0.3069], ["O", "4c", 0.3981, 0.25, 0.5752], ["O", "8d", 0.0653, 0.5039, 0.6672], ["O", "8d", 0.2249, 0.0017, 0.3605]], "relaxed_in": "r²SCAN+U (U = 2.3 eV on Co)", "starting_structure": "a measured one from the Crystallography Open Database"}, "ground_state": {"method": "r²SCAN+U", "program": "dft", "energy_above_hull_meV_per_atom": 0, "band_gap_eV": 2.69, "magnetic_order": "antiferromagnetic"}, "notes_on_the_results": {"notes": ["With 2% less and more volume (steps of 0.02 in ln V), and the shape and atoms relaxed, in the same magnetic order, the pressure changes by +2.84 and −2.62 GPa, which is a bulk modulus of 136 GPa. Each 1% of volume changes a by 0.30%, b by 0.28% and c by 0.43%.", "The r²SCAN+U gap changes by −60 meV when squeezed and by +56 meV when stretched, so dE/d ln V is 2.90 eV and dE/dP is −21.2 meV per GPa.", "The least direct gap changes by −62 meV when squeezed and by +58 meV when stretched, so its dE/d ln V is 3.00 eV and its dE/dP is −22.0 meV per GPa.", "The integral of the spin density's size, which is 0.34 μB per atom, changes by −0.04% when squeezed and by +0.04% when stretched, so d ln m/d ln V is 0.02.", "Its elastic constants didn't settle whether the structure is mechanically stable, and these results are for it with its symmetry kept."]}, "run_times": {"this_property": ["r²SCAN+U relaxation in a fixed cell, 6 runs (36 atoms, 80 k-points, spin-polarised): from 91 s (2 steps) to 4.3 min (5 steps) on 16 vCPUs (AMD EPYC), summing to 17 min.", "r²SCAN+U single point with band energies, 3 runs (36 atoms, 80 k-points, bands at 25 k-points, spin-polarised): 1.7 to 1.9 min each on 16 vCPUs (AMD EPYC), summing to 5.4 min.", "Together these used 6.0 vCPU-hours."]}}